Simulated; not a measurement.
{"series": "on α-cristobalite SiO₂(101) with 4.9 single silanols per nm²: first HfL₄ binds at O–H and loses L as HL; and in this step the grafted group's L gives a hydrogen to the central atom and leaves", "what_changes": "the ligand L", "about": "These values are gathered from the members' own records, and the series may have further members that aren't given here. A pair of members is compared in the methods that have both. The methods disagree on it if two put it in opposite orders, each by more than any stated margin, and it's otherwise too close to tell if one is within that margin. Signs are counted likewise. A percentage is null where the mean size is within the margin. Agreement between methods doesn't show that they're right.", "quantities": [{"quantity": "the barrier from the lowest earlier minimum on the surface to the saddle, in eV", "methods_and_checks": ["Plane-wave PAW DFT on slabs in the DFT code, with no zero-point terms. A learned potential proposed the structures, r²SCAN+rVV10 converged them, and any other method is a single point on those. This sort of step hasn't been checked against measurements. Where 17 of our saddles' energies from the gas were set against experiments, mostly for small molecules on silicon and metals, r²SCAN+rVV10 was off by 0.38 eV on average (70% of their mean size), and too low in 16. On the same structures the error was 0.30 eV (55%) in rev-vdW-DF2, 0.28 eV (51%) in RPBE. RPBE has no dispersion term, so can put a state that dispersion binds, as it does a large adsorbed molecule, far too high. The methods' agreement is therefore also counted without it."], "members": [{"member": "NEtMe", "note": "Its own record lists a doubt. Its saddle is very loose, or another motion's.", "r²SCAN+rVV10": 1.67, "HSE06-D3(BJ)": 1.77, "rev-vdW-DF2": 1.59, "RPBE": 1.61, "ωB97M-V": 1.68}, {"member": "NEt₂", "note": "Its own record lists a doubt.", "r²SCAN+rVV10": 1.86, "HSE06-D3(BJ)": 1.85, "rev-vdW-DF2": 1.77, "RPBE": 1.63, "ωB97M-V": 2.02}, {"member": "OEt", "note": "Its own record lists a doubt. Its saddle is very loose, or another motion's.", "r²SCAN+rVV10": 2.01, "HSE06-D3(BJ)": 2.11, "rev-vdW-DF2": 1.95, "RPBE": 1.87, "ωB97M-V": 2.01}, {"member": "OMe", "note": "Its own record lists a doubt. Its saddle is very loose, or another motion's.", "r²SCAN+rVV10": 2.47, "HSE06-D3(BJ)": 2.58, "rev-vdW-DF2": 2.4, "RPBE": 2.55, "ωB97M-V": 2.39}], "agreement": {"margin": 0.03, "all methods but RPBE": {"on_each_member's_sign": {"agree": 4, "disagree": 0}, "on_each_pair's_order": {"agree": 5, "disagree": 0, "too_close_to_tell": 1}}, "all methods": {"on_each_member's_sign": {"agree": 4, "disagree": 0}, "on_each_pair's_order": {"agree": 4, "disagree": 0, "too_close_to_tell": 2}}, "HSE06-D3(BJ) against r²SCAN+rVV10": {"on_each_member's_sign": {"agree": 4, "disagree": 0}, "on_each_pair's_order": {"agree": 6, "disagree": 0}, "mean_difference": 0.075, "mean_absolute_difference_as_percent_of_the_mean_size": 4.0, "mean_absolute_difference_in_changes_between_members_as_percent_of_their_mean_size": 14.1}, "rev-vdW-DF2 against r²SCAN+rVV10": {"on_each_member's_sign": {"agree": 4, "disagree": 0}, "on_each_pair's_order": {"agree": 6, "disagree": 0}, "mean_difference": -0.075, "mean_absolute_difference_as_percent_of_the_mean_size": 3.7, "mean_absolute_difference_in_changes_between_members_as_percent_of_their_mean_size": 3.9}, "ωB97M-V against r²SCAN+rVV10": {"on_each_member's_sign": {"agree": 4, "disagree": 0}, "on_each_pair's_order": {"agree": 5, "disagree": 0, "too_close_to_tell": 1}, "mean_difference": 0.0225, "mean_absolute_difference_as_percent_of_the_mean_size": 3.1, "mean_absolute_difference_in_changes_between_members_as_percent_of_their_mean_size": 28.6}, "RPBE against r²SCAN+rVV10": {"on_each_member's_sign": {"agree": 4, "disagree": 0}, "on_each_pair's_order": {"agree": 5, "disagree": 0, "too_close_to_tell": 1}, "mean_difference": -0.0875, "mean_absolute_difference_as_percent_of_the_mean_size": 6.4, "mean_absolute_difference_in_changes_between_members_as_percent_of_their_mean_size": 39.6}}}, {"quantity": "the largest rise on the whole way from the reactants to the products, any desorption included, in eV", "methods_and_checks": ["Plane-wave PAW DFT on slabs in the DFT code, with no zero-point terms. A learned potential proposed the structures, r²SCAN+rVV10 converged them, and any other method is a single point on those. This sort of step hasn't been checked against measurements. Where 17 of our saddles' energies from the gas were set against experiments, mostly for small molecules on silicon and metals, r²SCAN+rVV10 was off by 0.38 eV on average (70% of their mean size), and too low in 16. On the same structures the error was 0.30 eV (55%) in rev-vdW-DF2, 0.28 eV (51%) in RPBE. RPBE has no dispersion term, so can put a state that dispersion binds, as it does a large adsorbed molecule, far too high. The methods' agreement is therefore also counted without it."], "members": [{"member": "NEtMe", "note": "Its own record lists a doubt.", "r²SCAN+rVV10": 2.3, "HSE06-D3(BJ)": 2.24, "rev-vdW-DF2": 2.09, "RPBE": 1.61, "ωB97M-V": 2.24}, {"member": "NEt₂", "note": "Its value was withheld."}, {"member": "OEt", "note": "Its own record lists a doubt.", "r²SCAN+rVV10": 2.88, "HSE06-D3(BJ)": 2.83, "rev-vdW-DF2": 2.68, "RPBE": 2.0, "ωB97M-V": 2.78}, {"member": "OMe", "note": "Its own record lists a doubt.", "r²SCAN+rVV10": 3.12, "HSE06-D3(BJ)": 3.07, "rev-vdW-DF2": 2.91, "RPBE": 2.62, "ωB97M-V": 2.98}], "agreement": {"margin": 0.03, "all methods but RPBE": {"on_each_member's_sign": {"agree": 3, "disagree": 0}, "on_each_pair's_order": {"agree": 3, "disagree": 0}}, "all methods": {"on_each_member's_sign": {"agree": 3, "disagree": 0}, "on_each_pair's_order": {"agree": 3, "disagree": 0}}, "HSE06-D3(BJ) against r²SCAN+rVV10": {"on_each_member's_sign": {"agree": 3, "disagree": 0}, "on_each_pair's_order": {"agree": 3, "disagree": 0}, "mean_difference": -0.0533, "mean_absolute_difference_as_percent_of_the_mean_size": 1.9, "mean_absolute_difference_in_changes_between_members_as_percent_of_their_mean_size": 1.2}, "rev-vdW-DF2 against r²SCAN+rVV10": {"on_each_member's_sign": {"agree": 3, "disagree": 0}, "on_each_pair's_order": {"agree": 3, "disagree": 0}, "mean_difference": -0.207, "mean_absolute_difference_as_percent_of_the_mean_size": 7.5, "mean_absolute_difference_in_changes_between_members_as_percent_of_their_mean_size": 1.2}, "ωB97M-V against r²SCAN+rVV10": {"on_each_member's_sign": {"agree": 3, "disagree": 0}, "on_each_pair's_order": {"agree": 3, "disagree": 0}, "mean_difference": -0.1, "mean_absolute_difference_as_percent_of_the_mean_size": 3.6, "mean_absolute_difference_in_changes_between_members_as_percent_of_their_mean_size": 9.8}, "RPBE against r²SCAN+rVV10": {"on_each_member's_sign": {"agree": 3, "disagree": 0}, "on_each_pair's_order": {"agree": 3, "disagree": 0}, "mean_difference": -0.69, "mean_absolute_difference_as_percent_of_the_mean_size": 24.9, "mean_absolute_difference_in_changes_between_members_as_percent_of_their_mean_size": 46.3}}}, {"quantity": "the reaction energy, in eV", "methods_and_checks": ["Plane-wave PAW DFT on slabs in the DFT code, with no zero-point terms. A learned potential proposed the structures, r²SCAN+rVV10 converged them, and any other method is a single point on those. This sort of step hasn't been checked against measurements. Where 17 of our saddles' energies from the gas were set against experiments, mostly for small molecules on silicon and metals, r²SCAN+rVV10 was off by 0.38 eV on average (70% of their mean size), and too low in 16. On the same structures the error was 0.30 eV (55%) in rev-vdW-DF2, 0.28 eV (51%) in RPBE. RPBE has no dispersion term, so can put a state that dispersion binds, as it does a large adsorbed molecule, far too high. The methods' agreement is therefore also counted without it."], "members": [{"member": "NEtMe", "note": "Its own record lists a doubt.", "r²SCAN+rVV10": 2.14, "HSE06-D3(BJ)": 2.11, "rev-vdW-DF2": 1.94, "RPBE": 0.96, "ωB97M-V": 2.12}, {"member": "NEt₂", "note": "Its own record lists a doubt.", "r²SCAN+rVV10": 2.16, "HSE06-D3(BJ)": 2.13, "rev-vdW-DF2": 1.94, "RPBE": 0.67, "ωB97M-V": 2.17}, {"member": "OEt", "note": "Its own record lists a doubt.", "r²SCAN+rVV10": 2.88, "HSE06-D3(BJ)": 2.83, "rev-vdW-DF2": 2.68, "RPBE": 2.0, "ωB97M-V": 2.78}, {"member": "OMe", "note": "Its own record lists a doubt.", "r²SCAN+rVV10": 3.12, "HSE06-D3(BJ)": 3.07, "rev-vdW-DF2": 2.91, "RPBE": 2.62, "ωB97M-V": 2.98}], "agreement": {"margin": 0.03, "all methods but RPBE": {"on_each_member's_sign": {"agree": 4, "disagree": 0}, "on_each_pair's_order": {"agree": 5, "disagree": 0, "too_close_to_tell": 1}}, "all methods": {"on_each_member's_sign": {"agree": 4, "disagree": 0}, "on_each_pair's_order": {"agree": 5, "disagree": 1}}, "HSE06-D3(BJ) against r²SCAN+rVV10": {"on_each_member's_sign": {"agree": 4, "disagree": 0}, "on_each_pair's_order": {"agree": 5, "disagree": 0, "too_close_to_tell": 1}, "mean_difference": -0.04, "mean_absolute_difference_as_percent_of_the_mean_size": 1.6, "mean_absolute_difference_in_changes_between_members_as_percent_of_their_mean_size": 2.2}, "rev-vdW-DF2 against r²SCAN+rVV10": {"on_each_member's_sign": {"agree": 4, "disagree": 0}, "on_each_pair's_order": {"agree": 5, "disagree": 0, "too_close_to_tell": 1}, "mean_difference": -0.208, "mean_absolute_difference_as_percent_of_the_mean_size": 8.1, "mean_absolute_difference_in_changes_between_members_as_percent_of_their_mean_size": 1.9}, "ωB97M-V against r²SCAN+rVV10": {"on_each_member's_sign": {"agree": 4, "disagree": 0}, "on_each_pair's_order": {"agree": 5, "disagree": 0, "too_close_to_tell": 1}, "mean_difference": -0.0625, "mean_absolute_difference_as_percent_of_the_mean_size": 2.6, "mean_absolute_difference_in_changes_between_members_as_percent_of_their_mean_size": 14.5}, "RPBE against r²SCAN+rVV10": {"on_each_member's_sign": {"agree": 4, "disagree": 0}, "on_each_pair's_order": {"agree": 5, "disagree": 0, "too_close_to_tell": 1}, "mean_difference": -1.01, "mean_absolute_difference_as_percent_of_the_mean_size": 39.3, "mean_absolute_difference_in_changes_between_members_as_percent_of_their_mean_size": 89.3}}}]}